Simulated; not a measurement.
{"formula": "BaAs3", "space_group": "C2/m", "property": "surface energy and work function", "of": {"face": "(1 1 0)", "terminations": ["half a plane of As, with As at 1.14 Å beneath it as cut", "half a plane of As, with Ba at 0.40 Å beneath it as cut"]}, "method": {"name": "r²SCAN+rVV10 on a slab", "program": "dft", "known_error": "In our r²SCAN tests, work functions were 0.2 eV too low on average and up to 0.7 (37 faces of 16 crystals), and five elements' mean surface energies within 21% of measurement; compounds' are untested."}, "notes": ["The surface stress is rough: in our test on one face of a metal, it went from 0.8 to 1.9 N/m with the mesh and the thickness.", "The cut leaves half of one plane on each side, and a face that ends in a whole plane can have very different values.", "The cut breaks 16.3 Ba–As (3.26 to 3.56 Å) and 2.7 As–As (2.45 to 2.46 Å) bonds per nm², for the two new faces together.", "The slab's two sides differ, so its energy and stress are their means, and any pair of numbers is in the order of the terminations.", "The slab is bare and stoichiometric. A learned potential (PET-OMat) chose its cut and starting positions, from which r²SCAN+rVV10 relaxed it, with its middle held. A reconstruction may have been missed, and no other thickness was tried."], "caution": "Some of these results are doubtful; see the notes after them.", "structure": {"cell": {"a": 10.164, "b": 7.783, "c": 6.046, "beta": 113.39}, "sites": [["Ba", "4i", 0.1634, 0, 0.3371], ["As", "4i", 0.4953, 0, 0.2027], ["As", "8j", 0.1391, 0.2348, 0.8173]], "relaxed_in": "r²SCAN+rVV10", "starting_structure": "a calculated one from the Materials Project", "slab": {"atoms": 48, "thickness_A": 17.9, "surface_cell": {"a": 7.29, "b": 10.1, "gamma": 93.4}}}, "values": {"mean_surface_energy_J_per_m2": 0.72, "work_function_eV": [3.81, 2.99], "mean_tensile_surface_stress_averaged_over_directions_N_per_m": 0.9, "outer_atoms_move_out_from_slab_middle_A": [{"As": -0.61}, {"As": 0.0}]}, "ground_state": {"method": "r²SCAN+rVV10", "program": "dft", "energy_above_hull_meV_per_atom": 0, "magnetic_order": "none"}, "notes_on_the_results": {"notes": ["Relaxing forms new As–As bonds of 2.47 Å in place of severed ones.", "It moves As atoms by up to 1.2 Å, so the values are of a face that has rearranged, and may no longer end as it was cut.", "Another cut of this face gives 0.71 J/m², as the mean of its two sides.", "Another cut of this face gives 0.81 J/m².", "The remaining notes are on the crystal's structure and ground state.", "Learned potentials relaxed some other structures of this formula and put them higher, and DFT didn't calculate them, so one may still be lower."]}, "run_times": {"this_property": ["The learned potential PET-OMat, first guess at the structure, which DFT may not use (8 atoms): 11 s on 4 vCPUs (AMD EPYC).", "The learned potential PET-OMat, screening and relaxations of candidate slabs, 3 runs (at most 112 atoms): from 57 s (1 face) to 2.6 min (12 faces) on 16 vCPUs (AMD EPYC), summing to 4.6 min.", "r²SCAN+rVV10 relaxation in a fixed cell, 5 runs (cell with vacuum): from 40 s (24 atoms, 36 k-points, 5 steps) to 7.7 min (48 atoms, 20 k-points, 10 steps) on 16 vCPUs, summing to 12 min.", "r²SCAN+rVV10 single point, 9 runs: from 16 s (8 atoms, 972 k-points) to 11 min (48 atoms, 48 k-points, cell with vacuum) on 16 vCPUs, summing to 19 min.", "r²SCAN+rVV10 single point with band energies (24 atoms, 81 k-points, bands at 20 k-points, cell with vacuum): 2.0 min on 16 vCPUs (Intel Xeon).", "Together these used 10 vCPU-hours.", "These runs were for 5 cuts of its faces together."]}}